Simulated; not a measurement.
{"formula": "Sr6Mg5In", "space_group": "Cmmm", "property": "optical response and colour of a metal", "method": {"name": "r²SCAN", "program": "dft", "known_error": "In our tests on 21 metals, its reflectance near 633 nm missed the measured one by 4 percentage points in the median, but by 19 to 28 in copper, TiN and AuAl₂, and in an earlier test by 38 in VN."}, "notes": ["The spectrum is that of independent particles, without local fields or spin–orbit coupling. The free electrons' damping isn't calculated, but taken as 0.1 eV. The transitions between bands are smeared by 0.1 eV, and their lifetimes, which would smooth peaks and dips, are left out.", "A reflectance is a flat surface's at normal incidence, and the colour is that of its mirror reflection in daylight. They and ε are means over polarisations. The film is free-standing and has that mean ε, and the sunlight is AM1.5G. The sphere is far smaller than the wavelength, and a value for a range is a mean over photon energy. The dip is the lowest clear local minimum from 390 to 750 nm, and its place is only rough.", "The lowest plasmon is taken as the first energy at which ε₁ rises through zero with an ε₂ under 2, or under 5 if that zero is sharp. The strongest peak of energy loss can lie far higher. Over 8 eV ε₁ often grazes zero, so the plasmon can be many eV wide, and another zero could have counted. Its energy hasn't been tested against measurement."], "structure": {"cell": {"a": 5.857, "b": 17.596, "c": 8.417}, "sites": [["Sr", "4k", 0, 0, 0.2579], ["Sr", "8n", 0, 0.337, 0.253], ["Mg", "2b", 0.5, 0, 0], ["Mg", "4i", 0, 0.1676, 0], ["Mg", "4j", 0, 0.1714, 0.5], ["In", "2c", 0.5, 0, 0.5]], "relaxed_in": "r²SCAN", "starting_structure": "a calculated one from the Alexandria database"}, "values": {"unscreened_plasma_energy_of_free_electrons_eV": 3.32, "least_unscreened_plasma_energy_over_polarisations_eV": 3.24, "polarisation_of_plasmon_and_onset": "none, as they are those of the mean ε", "lowest_plasmon_eV": 9.44, "interband_onset_eV": null, "reflectance_percent": {"450 nm": 57, "550 nm": 63, "633 nm": 59, "650 nm": 58}, "permittivity_at_633_nm": {"ε1": -6.5, "ε2": 13}, "dip_in_reflectance": {"wavelength_nm": 700, "reflectance_percent": 55}, "interband_ε2": {"0.5 eV": 64, "0.75 eV": 25, "1 eV": 14, "1.25 eV": 13, "1.5 eV": 12, "2 eV": 13, "3 eV": 5.1, "5 eV": 1.5}, "plasmonic_quality_−ε1/ε2_at_633_nm": 0.48, "colour_CIELAB": {"L*": 83, "a*": -3, "b*": 4, "C*": 5}, "sunlight_absorbed_by_an_opaque_piece_percent": 35, "daylight_through_a_10_nm_film_percent": 38, "width_of_hyperbolic_range_eV": 0.0, "absorption_of_a_small_sphere_in_water_um2_per_um3": {"400 to 700 nm": 34, "700 to 1350 nm": 8.9}, "mean_interband_ε2_from_800_to_2500_nm": 21}, "ground_state": {"method": "r²SCAN", "program": "dft", "energy_above_hull_meV_per_atom": 47, "magnetic_order": "none"}, "notes_on_the_results": {"notes": ["The free electrons' plasma energy is 3.32 eV (3.3 along a, 3.4 along b and 3.2 along c). With the transitions between bands, the lowest plasmon lies at 9.44 eV, where the mean ε₁ rises through zero and ε₂, with the free electrons' part, is 0.25.", "The mean ε₂ of the transitions between bands is already over 1 at 0.3 eV, the lowest energy that is looked at, so no onset is given. A clear window, in which it stays under 1 just above the plasmon, is looked for only where the plasmon lies under 5 eV.", "At 633 nm, depending on the polarisation, it reflects 57% along a, 59% along b and 60% along c, a contrast of 3 points.", "Between 0.5 and 5 eV, a small sphere of it in water absorbs with its most prominent peak at 4.53 eV, where its cross-section for each volume is 199 μm² per μm³ and ε is −2.7 + 2.0i. The sphere's plasmon needs ε₁ near −3.5 and a small ε₂."]}, "run_times": {"this_property": ["r²SCAN single point with independent-particle optics (12 atoms, 144 k-points, 208 bands, k·p interpolation between the k-points): 3.8 min on 4 vCPUs (Intel Xeon)."]}}